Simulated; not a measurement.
{"formula": "KTe3O6F", "space_group": "R-3", "property": "elastic stiffness", "method": {"name": "r²SCAN, from the stresses under strains of about 1% with the atoms relaxed, at 0 K", "program": "dft", "known_error": "In our tests of r²SCAN on semiconductors and insulators without moments, the bulk modulus was typically 6% from the measured one (167 crystals), and the shear modulus 4%, mostly too high (57)."}, "notes": ["The constants are the independent ones, in Voigt's notation, with x along a and y in the plane of a and b.", "The first three moduli are a polycrystal's, as Hill's means of Reuss's and Voigt's bounds, and they give the sound speeds and the Debye temperature. The hydrostatic bulk modulus is a single crystal's, in the limit of zero pressure. The minimum conductivity is Cahill's estimate of what vibrations alone would carry in the same solid fully disordered, at high temperature, and isn't the crystal's.", "An elastically stable crystal can still have unstable vibrations.", "The values leave out spin–orbit coupling.", "The remaining notes are on the crystal's structure and ground state.", "The gap in r²SCAN is typically 20 to 30% too narrow, by our tests."], "caution": "Some of these results are doubtful; see the notes after them.", "structure": {"cell": {"a": 9.461, "c": 14.125}, "sites": [["K", "6c", 0, 0, 0.1541], ["Te", "18f", 0.018, 0.2649, 0.6291], ["O", "18f", 0.0343, 0.4749, 0.6213], ["O", "18f", 0.0363, 0.5705, 0.9204], ["F", "6c", 0, 0, 0.3431]], "relaxed_in": "r²SCAN", "starting_structure": "a measured one from the Crystallography Open Database"}, "values": {"bulk_modulus_GPa": 34.4, "shear_modulus_GPa": 16.3, "young_modulus_GPa": 42.3, "poisson_ratio": 0.3, "elastically_stable": true, "elastic_constants_GPa": {"C11": 92.7, "C12": 38.1, "C13": 18.3, "C33": 30.8, "C44": 9.8, "C14": 2.3, "C15": 2.6}, "density_g_per_cm3": 4.89, "hydrostatic_bulk_modulus_GPa": 28.1, "bulk_modulus_bounds_GPa": [28.1, 40.6], "shear_modulus_bounds_GPa": [13.8, 18.8], "universal_anisotropy_index": 2.3, "bulk_over_shear_modulus": 2.11, "young_moduli_along_x_y_z_GPa": [70.6, 70.6, 25.7], "linear_compressibilities_along_x_y_z_per_TPa": [3.72, 3.72, 28.0], "longitudinal_sound_speed_km_per_s": 3.39, "transverse_sound_speed_km_per_s": 1.83, "mean_sound_speed_km_per_s": 2.04, "debye_temperature_K": 238, "minimum_lattice_thermal_conductivity_W_per_m_K": 0.6}, "ground_state": {"method": "r²SCAN", "program": "dft", "energy_above_hull_meV_per_atom": 0, "magnetic_order": "none"}, "notes_on_the_results": {"notes": ["The crystal is so anisotropic that its polycrystal's moduli are only a rough guide."]}, "run_times": {"this_property": ["r²SCAN relaxation in a fixed cell for the elastic constants, 5 runs (22 atoms, 50 k-points): from 9 s (3 steps) to 42 s (7 steps) on 16 vCPUs (AMD EPYC), summing to 2.4 min."]}}